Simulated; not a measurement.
{"formula": "Ba2USbSe6", "space_group": "P2_1/c", "property": "magnetic ground state among collinear orders", "method": {"name": "r²SCAN+rVV10", "program": "dft", "known_error": "On compounds of Ce, Yb and the actinides in our tests, it told rightly whether a magnet has a net moment or is an antiferromagnet in 29 of 41, and gave moments to 30 of 43 that have no magnetic order. Its competing phases and elements may have used any of our builds. Put on one zero, their energies agreed within 0.13 meV per atom in nine of ten, but about one magnetic run in fifty ended in another state."}, "notes": ["The moments are spins alone, and a site's is that within a sphere whose radius is about 0.4 of its atom's shortest bond.", "A label such as Se1 counts that element's sites, in the structure's order.", "The values with spin–orbit coupling rest on a further run, with no atom moved and the spins started along c. All the others leave it out. A small change in an actinide's spin doesn't show that the coupling matters little.", "A partly filled 5f shell has several states in r²SCAN, and a calculation can end in one that is up to 0.1 eV per atom above the lowest, with another gap and another ranking of the magnetic orders.", "The moments on uranium are the spins alone, without the orbital moment, which opposes the spin and is usually as large or larger. The real moments on uranium, and their order, may be quite different, or they may vanish.", "r²SCAN puts the filled 5f levels of uranium too high and the empty ones too low, so the real gap may be much wider than r²SCAN's."], "caution": "Some of these results are doubtful; see the notes after them.", "values": {"magnetic_order": "antiferromagnetic", "kind_of_order_is_decided_in_this_method": true, "net_moment_μB_per_formula_unit": 0.0, "site_moments_μB": {"U": [1.4, -1.4], "Se1": [0.03, -0.03], "Se3": [0.03, -0.03]}, "with_spin_orbit": {"sizes_of_spin_moments_μB": {"U": 1.27}}, "without_it_on_the_same_k_points": {"sizes_of_spin_moments_μB": {"U": 1.4}}, "list_of_orders": [{"order": "the ground state's order (spins opposed in all of the U–U pairs at 7.33 Å and none at 7.54 Å)", "energy_meV_per_magnetic_atom": -18.8}, {"order": "spins opposed in all of the U–U pairs at 7.33 Å and all at 7.54 Å", "energy_meV_per_magnetic_atom": -18.2}, {"order": "spins opposed in none of the U–U pairs at 7.33 Å and half at 7.54 Å", "energy_meV_per_magnetic_atom": -11.1}, {"order": "spins opposed in all of the U–U pairs at 7.33 Å and half at 7.54 Å", "energy_meV_per_magnetic_atom": -5.3}, {"order": "parallel spins", "energy_meV_per_magnetic_atom": 0}]}, "structure": {"cell": {"a": 7.33, "b": 7.784, "c": 12.912, "beta": 124.19}, "sites": [["Ba", "4e", 0.2771, 0.0802, 0.7511], ["U", "2a", 0, 0, 0], ["Sb", "2d", 0.5, 0, 0.5], ["Se", "4e", 0.1532, 0.0141, 0.2467], ["Se", "4e", 0.232, 0.6987, 0.047], ["Se", "4e", 0.352, 0.1906, 0.0453]], "relaxed_in": "r²SCAN+rVV10", "starting_structure": "a calculated one from the Alexandria database"}, "ground_state": {"method": "r²SCAN+rVV10", "program": "dft", "energy_above_hull_meV_per_atom": 20}, "notes_on_the_results": {"notes": ["By their coarse meshes of k-points, the list's energies can be several meV off.", "Spins are opposed in all of the U–U pairs at 7.33 Å and in none at 7.54 Å. The spins form alternating (100) layers, 6.1 Å apart. With its spins parallel, the net moment is 1.00 μB per formula unit, which counts the spin outside the spheres too.", "This is the lowest state found from seven collinear starts. The list's distances and energies, per U, are from rougher runs with fewer k-points, on the structure relaxed from parallel spins. With the full k-points, and relaxed only where that promised a gain, this state lies 18.9 meV per U below parallel spins. Relaxing this order promised next to no gain, so its structure is the one to which the parallel start relaxed. The list leaves out further states, from −5.3 up.", "The ground state's band edges weren't searched for again with spin–orbit coupling, so its gap with that may be too wide."]}}